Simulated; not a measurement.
{"formula": "K3InCl4", "space_group": "Cmmm", "property": "electric field gradients and quadrupole couplings", "method": {"name": "r²SCAN+rVV10", "program": "dft", "known_error": "In our tests on 74 crystals, 83 quadrupole couplings of various elements lay typically 10% from the measured ones, and within 25% four times in five, though small ones can be far off."}, "notes": ["The gradients are for atoms at rest. Vzz is the tensor's principal value of largest size. A coupling is the size of eQVzz/h, for the isotope's tabulated quadrupole moment Q (Stone, IAEA, INDC(NDS)-0833, 2021). A site's number counts its element's sites in the structure's order.", "Spin–orbit coupling is left out, which can move the gradients at and beside In. In our tests it moved some heavy elements' by next to nothing, and Bi's in Bi₂Se₃ by over half.", "The remaining notes are on the crystal's structure and ground state.", "The gap of a halide in r²SCAN+rVV10 is typically 25 to 35% too narrow, by our tests."], "values": {"sites": {"K1": {"Vzz_1e21_V_per_m2": -0.068, "asymmetry": 0.67, "isotope": "39K", "quadrupole_coupling_size_MHz": 0.1, "highest_NQR_line_MHz": 0.053}, "K2": {"Vzz_1e21_V_per_m2": -0.114, "asymmetry": 0.44, "isotope": "39K", "quadrupole_coupling_size_MHz": 0.166, "highest_NQR_line_MHz": 0.086}, "In": {"Vzz_1e21_V_per_m2": 0.36, "asymmetry": 0.73, "isotope": "115In", "quadrupole_coupling_size_MHz": 6.77, "highest_NQR_line_MHz": 1.08}, "Cl1": {"Vzz_1e21_V_per_m2": -0.99, "asymmetry": 0.26, "Vzz_axis": "along b (towards a neighbouring K)", "isotope": "35Cl", "quadrupole_coupling_size_MHz": 1.95, "highest_NQR_line_MHz": 0.985}, "Cl2": {"Vzz_1e21_V_per_m2": 1.06, "asymmetry": 0.08, "Vzz_axis": "along b (along its bonds to In and K)", "isotope": "35Cl", "quadrupole_coupling_size_MHz": 2.09, "highest_NQR_line_MHz": 1.04}}}, "structure": {"cell": {"a": 8.886, "b": 12.519, "c": 4.417}, "sites": [["K", "2a", 0, 0, 0], ["K", "4f", 0.25, 0.25, 0.5], ["In", "2b", 0.5, 0, 0], ["Cl", "4h", 0.2438, 0, 0.5], ["Cl", "4i", 0, 0.2475, 0]], "relaxed_in": "r²SCAN+rVV10", "starting_structure": "a calculated one from the Alexandria database"}, "ground_state": {"method": "r²SCAN+rVV10", "program": "dft", "energy_above_hull_meV_per_atom": 41, "magnetic_order": "none"}, "notes_on_the_results": {"notes": ["By Löwdin's projections, Cl1's p orbital along the axis of Vzz holds 1.93 electrons, and the two across it 1.87 each on average; Cl2's p orbital along the axis of Vzz holds 1.87 electrons, and the two across it 1.93 each on average. These counts move charge from anions to cations, so they compare only between sites with like neighbours, and to about 0.03 electron. In our tests an imbalance of under 0.2 electron followed the gradient poorly."]}, "run_times": {"this_property": ["r²SCAN+rVV10 single point with electric field gradients (8 atoms, 144 k-points): 24 s on 4 vCPUs (Intel Xeon).", "r²SCAN+rVV10 single point (8 atoms, 144 k-points): 26 s on 4 vCPUs (Intel Xeon).", "Together these used 3.3 vCPU-minutes."]}}